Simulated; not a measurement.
{"formula": "Sb2S3", "space_group": "P2_1/m", "property": "band gap", "method": {"name": "HSE06, without phonons or spin–orbit coupling, but for the values that name the coupling", "program": "dft", "known_error": "In our tests on 150 semiconductors to which it gave 1 to 4 eV, HSE06 missed the measured gap by 0.3 eV on average, and was up to about 1 eV too narrow in ionic ones."}, "notes": ["HSE06's band edges were sought on its k-mesh, at points where the ground state's bands lie at or near their edges, and where its own levels pointed to a narrower gap. So a place that symmetry doesn't fix is usually taken from those bands, and is only rough.", "The change that spin–orbit coupling makes to the gap is from HSE06 made self-consistent with it.", "In our tests on 16 gaps under 4 eV, HSE06 with the coupling was 0.2 eV narrower than measured on average, and it can be 1 eV narrower in an ionic crystal.", "Coordinates of k are in the reciprocal axes of the conventional cell."], "caution": "The crystal's structure or ground state is in some doubt; see the notes after the results.", "values": {"band_gap_eV": 1.45, "gap_type": "indirect", "valence_top_at": "near k = (0.16, 0, 0.09)", "conduction_bottom_at": "near k = (0.5, 0.25, −0.5)", "least_direct_gap_eV": 1.52, "least_direct_gap_at": "near k = (0.18, 0, 0.23)", "band_gap_with_spin_orbit_eV": 1.4, "gap_type_with_spin_orbit": "direct, or nearly so", "least_direct_gap_with_spin_orbit_eV": 1.4}, "measured": ["Measured on Sb2S3 (stibnite, Pnma): band gap 1.72 eV.", "Measured on Sb2S3 (Pnma): band gap 1.62 eV.", "Measured on Sb2S3 (orthorhombic, Pnma): band gap 1.72 eV (298 K, direct).", "Measured on Sb2S3 (Pnma): smallest direct gap 1.72 eV (single crystal, optical absorption).", "Measured on Sb2S3 (Pnma): smallest direct gap 1.72 eV (single crystal, direct, optical absorption)."], "structure": {"cell": {"a": 7.884, "b": 3.828, "c": 8.368, "beta": 93.94}, "sites": [["Sb", "2e", 0.0416, 0.25, 0.199], ["Sb", "2e", 0.597, 0.25, 0.3232], ["S", "2e", 0.1519, 0.25, 0.6528], ["S", "2e", 0.6405, 0.25, 0.6173], ["S", "2e", 0.8145, 0.25, 0.975]], "relaxed_in": "r²SCAN+rVV10", "starting_structure": "a calculated one from the Alexandria database"}, "ground_state": {"method": "r²SCAN+rVV10", "program": "dft", "energy_above_hull_meV_per_atom": 56, "band_gap_eV": 1.07, "band_gap_with_spin_orbit_eV": 1.04, "magnetic_order": "none"}, "notes_on_the_results": {"notes": ["The remaining notes are on the crystal's structure and ground state.", "The crystal lies 56 meV per atom above another structure of this formula, one from the Materials Project in space group Pnma, whose strongest bonds, judged by their lengths, form chains."]}, "run_times": {"this_property": ["HSE06 single point with band energies, 2 runs (10 atoms): 11 s (18 k-points, bands at 3 k-points) and 23 s (72 k-points, bands at 10 k-points) on 16 vCPUs (AMD EPYC).", "HSE06+SOC single point with band energies (10 atoms, 18 k-points, bands at 3 k-points): 89 s on 16 vCPUs (AMD EPYC).", "Together these used 33 vCPU-minutes."]}}